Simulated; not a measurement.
{"formula": "Sr2Au", "space_group": "Pnma", "property": "electric field gradients and quadrupole couplings", "method": {"name": "r²SCAN", "program": "dft", "known_error": "These runs use's own PAW data, which differ from the ground state's."}, "notes": ["The gradients are for atoms at rest. Vzz is the tensor's principal value of largest size. A coupling is the size of eQVzz/h, for the isotope's tabulated quadrupole moment Q (Stone, IAEA, INDC(NDS)-0833, 2021). A site's number counts its element's sites in the structure's order.", "Spin–orbit coupling is left out, which can move the gradients at and beside Au. In our tests it moved some heavy elements' by next to nothing, and Bi's in Bi₂Se₃ by over half."], "caution": "Some of these results are doubtful; see the notes after them.", "structure": {"cell": {"a": 8.358, "b": 4.95, "c": 10.113}, "sites": [["Sr", "4c", 0.0158, 0.25, 0.163], ["Sr", "4c", 0.1432, 0.25, 0.575], ["Au", "4c", 0.2485, 0.25, 0.89]], "relaxed_in": "r²SCAN", "starting_structure": "a calculated one from the Alexandria database"}, "values": {"sites": {"Sr1": {"Vzz_1e21_V_per_m2": 0.86, "asymmetry": 0.83, "isotope": "87Sr", "quadrupole_coupling_size_MHz": 6.35, "highest_NQR_line_MHz": 0.998}, "Sr2": {"Vzz_1e21_V_per_m2": -2.12, "asymmetry": 0.78, "isotope": "87Sr", "quadrupole_coupling_size_MHz": 15.6, "highest_NQR_line_MHz": 2.47}, "Au": {"Vzz_1e21_V_per_m2": -6.34, "asymmetry": 0.95, "Vzz_axis": "towards a neighbouring Sr", "isotope": "197Au", "quadrupole_coupling_size_MHz": 83.9, "highest_NQR_line_MHz": 47.9}}}, "ground_state": {"method": "r²SCAN", "program": "dft", "energy_above_hull_meV_per_atom": 38, "magnetic_order": "none"}, "notes_on_the_results": {"notes": ["By Löwdin's projections in the DFT code, Au's d orbitals hold 9.69 electrons, and dxy + dx²−y² − (dxz + dyz)/2 − dz² is 0.00, with z along the axis of Vzz. These counts move charge from anions to cations, so they compare only between sites with like neighbours, and to about 0.03 electron. A positive imbalance makes Vzz more positive, but uneven p orbitals, which aren't counted, often outweigh it.", "The gradient at Au is less sure than the known error says. Those of linear gold(I) were 11 to 38% too small, and those of square-planar gold(III) up to 1.9 mm/s off, most of all where the measured one is near zero.", "At Sr1 and Sr2, a coarser mesh of k-points may change the gradient by up to a quarter, or by 0.04 × 10²¹ V/m² where it is small.", "Where the asymmetry is near 1, Vzz's sign and axis say little.", "The remaining notes are on the crystal's structure and ground state.", "Another structure of this formula, one built by analogy with a form of SrCaAu, in space group Pbca, lies 38 meV per atom below the crystal."]}, "run_times": {"this_property": ["r²SCAN single point with electric field gradients (12 atoms, 480 k-points): 2.8 min on 4 vCPUs (Intel Xeon).", "r²SCAN single point with electric field gradients on a coarser k-mesh as a check (12 atoms, 224 k-points): 58 s on 4 vCPUs (Intel Xeon).", "r²SCAN single point (12 atoms, 224 k-points): 20 s on 16 vCPUs (Intel Xeon).", "Together these used 20 vCPU-minutes."]}}